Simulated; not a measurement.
{"formula": "LaPdCu", "space_group": "C2/m", "property": "relaxed structure and formation energy", "method": {"name": "r²SCAN", "program": "dft", "known_error": "On alloys and other crystals with few anions or none in our tests, it missed measured formation enthalpies by 0.05 eV per atom and volumes by 1.5% on average. Its competing phases and elements may have used any of our builds. Put on one zero, their energies agreed within 0.13 meV per atom in nine of ten, but about one magnetic run in fifty ended in another state."}, "notes": ["A learned potential took the relaxation's first steps, and DFT finished it. No distortion of lower symmetry was looked for, except any that an order of spins or orbitals brings, so the crystal may be unstable against one.", "The hull is built from a list of measured and predicted phases of these elements, in the same method. Most of those were relaxed by a learned potential and then loosely by DFT, which in a few left the potential's cell as it was.", "In our tests the cohesive energies of 22 transition metals missed by 0.4 eV per atom on average, and a compound carries its elements' errors in proportion.", "The states at the Fermi level are averaged over about 0.1 eV.", "The formation energy is relative to double hcp La, fcc Pd (ferromagnetic in r²SCAN, unlike the real metal; the moments lower that metal by about 10 meV per Pd atom) and fcc Cu."], "caution": "Some of these results are doubtful; see the notes after them.", "structure": {"cell": {"a": 10.462, "b": 4.458, "c": 7.331, "beta": 132.62}, "sites": [["La", "4i", 0.0327, 0, 0.2834], ["Pd", "4i", 0.3249, 0, 0.2835], ["Cu", "4i", 0.3443, 0, 0.8915]], "relaxed_in": "r²SCAN", "before_relaxation": {"source": "a calculated one from the Alexandria database", "space_group": "C2/m", "cell": {"a": 10.486, "b": 4.514, "c": 7.291, "beta": 132.26}, "sites": [["La", "4i", 0.0345, 0, 0.2858], ["Pd", "4i", 0.3252, 0, 0.283], ["Cu", "4i", 0.344, 0, 0.8934]]}}, "values": {"formation_energy_eV_per_atom": -0.547, "energy_above_hull_meV_per_atom": 35, "cohesive_energy_eV_per_atom": 4.52, "band_gap_eV": 0.0, "states_at_fermi_level_per_eV_per_atom": 0.6, "unenhanced_sommerfeld_coefficient_mJ_per_K2_per_mol_of_atoms": 1.42, "density_g_per_cm3": 8.15, "volume_Å3_per_atom": 20.97, "magnetic_order": "none", "dimensions_of_bonding": 3, "is_polar": false, "nearest_neighbours_Å": {"Cu–Cu": 2.47, "Pd–Cu": 2.58, "La–Pd": 3.06}, "neighbours": {"La": "6 Pd at 3.06 to 3.30 Å, 6 Cu at 3.07 to 3.29 Å and 4 La (1 at 3.67, 1 at 3.73 and 2 at 4.02 Å)", "Pd": "3 Cu (2 at 2.58 and 1 at 3.02 Å), 1 Pd at 2.78 Å and 6 La at 3.06 to 3.30 Å", "Cu": "1 Cu at 2.47 Å, 3 Pd (2 at 2.58 and 1 at 3.02 Å) and 6 La at 3.07 to 3.29 Å"}, "lowest_mixture_of_other_formulas": [{"formula": "LaPd", "space_group": "Cmcm", "share_of_atoms": 0.5, "formation_energy_eV_per_atom": -0.844, "structure_is_from": "the Materials Project"}, {"formula": "LaPdCu4", "space_group": "Cmmm", "share_of_atoms": 0.5, "formation_energy_eV_per_atom": -0.319, "structure_is_from": "our own calculations"}], "energy_above_that_mixture_meV_per_atom": 35}, "notes_on_the_results": {"notes": ["Another structure of this formula, one from Alexandria in space group P-6m2, lies 12 meV per atom below the crystal. That structure has a formation energy of −0.559 eV per atom and 21.6 Å³ per atom, and is listed with 3 atoms in its primitive cell. On its own mesh of k-points, that structure's gap is zero in r²SCAN.", "No lower state came from starting with parallel or opposed spins."]}, "run_times": {"relaxation_and_ground_state": ["The learned potential PET-MAD, first guess at the structure, which DFT may not use (6 atoms): 18 s on 4 vCPUs (AMD EPYC).", "r²SCAN single point, 7 runs (6 atoms): from 10 s (256 k-points, light settings) to 30 s (768 k-points) on 4 vCPUs (Intel Xeon), summing to 2.1 min.", "r²SCAN single point, 4 runs (12 atoms, 128 k-points, spin-polarised, light settings): 6 to 23 s each on 16 vCPUs, summing to 64 s.", "r²SCAN relaxation (6 atoms, 320 k-points, 6 steps): 14 s on 16 vCPUs (Intel Xeon).", "r²SCAN single point with band energies (6 atoms, 360 k-points, bands at 468 k-points): 14 s on 16 vCPUs (Intel Xeon).", "Together these used 34 vCPU-minutes."]}}